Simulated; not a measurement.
{"formula": "C8H18Cu2I2N2", "space_group": "P2_1/c", "property": "band gap under pressure", "method": {"name": "r²SCAN+rVV10, from cells of slightly less and more volume with the shape and atoms relaxed, at 0 K", "program": "dft", "known_error": "In our tests of r²SCAN on nine mostly stiff crystals without moments, the gap's dE/d ln V was on average 1.0 eV from the measured one and its dE/dP 7 meV per GPa, though a soft crystal's error per GPa can be many times that."}, "notes": ["Its molecules, chains or layers are only weakly bound to one another, so the modulus, and any slope per GPa, is rough.", "The slopes leave out spin–orbit coupling, which can change them.", "The remaining notes are on the crystal's structure and ground state.", "r²SCAN binds monovalent Cu in halides too weakly against divalent Cu and the metal, by 0.3 to 0.5 eV for each Cu atom in our tests against measurement. So it makes the real CuCl, CuBr and CuI unstable, and halides with less Cu too stable.", "r²SCAN+rVV10 puts Cu's and Ag's filled d levels too high, so such a compound's gap is typically 0.6 to 1.1 eV too narrow, and can close."], "structure": {"cell": {"a": 7.095, "b": 12.359, "c": 7.721, "beta": 92.04}, "sites": [["N", "4e", 0.1424, 0.0486, 0.3915], ["H", "4e", 0.017, 0.6903, 0.0725], ["H", "4e", 0.0793, 0.1321, 0.6215], ["H", "4e", 0.2423, 0.5413, 0.1089], ["H", "4e", 0.2358, 0.2294, 0.8449], ["H", "4e", 0.2631, 0.6065, 0.9046], ["H", "4e", 0.2576, 0.195, 0.1509], ["H", "4e", 0.3848, 0.117, 0.5142], ["H", "4e", 0.4212, 0.047, 0.3176], ["H", "4e", 0.461, 0.2403, 0.2688], ["Cu", "4e", 0.0411, 0.0228, 0.1461], ["C", "4e", 0.0121, 0.1141, 0.4939], ["C", "4e", 0.1719, 0.5559, 0.982], ["C", "4e", 0.3185, 0.2087, 0.2813], ["C", "4e", 0.3278, 0.1035, 0.3816], ["I", "4e", 0.2516, 0.6119, 0.488]], "relaxed_in": "r²SCAN+rVV10", "starting_structure": "a measured one from the Crystallography Open Database"}, "values": {"gap_slope_with_pressure_meV_per_GPa": 158, "gap_slope_with_log_volume_eV": -1.6, "least_direct_gap_slope_with_log_volume_eV": -1.82, "hydrostatic_bulk_modulus_GPa": 10.1}, "ground_state": {"method": "r²SCAN+rVV10", "program": "dft", "energy_above_hull_meV_per_atom": 133, "band_gap_eV": 2.91, "band_gap_with_spin_orbit_eV": 2.89, "magnetic_order": "none"}, "notes_on_the_results": {"notes": ["With 2% less and more volume (steps of 0.02 in ln V), and the shape and atoms relaxed, the pressure changes by +0.22 and −0.19 GPa, which is a bulk modulus of 10.1 GPa. Each 1% of volume changes a by 0.11%, b by 0.79% and c by 0.10%, and the angles too.", "The r²SCAN+rVV10 gap changes by +33 meV when squeezed and by −31 meV when stretched, so dE/d ln V is −1.60 eV and dE/dP is 158.2 meV per GPa.", "The least direct gap changes by +38 meV when squeezed and by −35 meV when stretched, so its dE/d ln V is −1.82 eV and its dE/dP is 179.3 meV per GPa."]}, "run_times": {"this_property": ["r²SCAN+rVV10 relaxation in a fixed cell, 9 runs (64 atoms, 60 k-points): from 27 s (2 steps) to 2.4 min (6 steps) on 16 vCPUs, summing to 12 min.", "r²SCAN+rVV10 single point with band energies, 3 runs (64 atoms, 18 k-points, bands at 42 k-points): 23 to 48 s each on 16 vCPUs (Intel Xeon), summing to 2.0 min.", "Together these used 3.8 vCPU-hours."]}}